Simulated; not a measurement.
{"step": "Ni(iPr-dad)2* → Ni(CH3CH(CH3)NCHCHNC(CH3)CH3)(iPr-dad)* + H*", "abbreviations": {"iPr-dad": "1,4-diisopropyl-1,4-diazabutadiene, C8H16N2"}, "face": "NiSi(010)", "about": "Part of a network of reactions for the thermal atomic layer deposition of NiSi on itself. The slab was cut from the crystal at rev-vdW-DF2's lattice (a = 5.156, b = 3.364, c = 5.600 Å), and is 6.7 Å thick, with its lowest 40% of atoms held and Ni and Si outermost. In rev-vdW-DF2 its surface energy is 16% above that of the lowest face that was tried, (111), at chemical potentials midway between those of the film's equilibria with its two neighbouring solids. In rev-vdW-DF2's tests of this slab with Cl, CO and an adatom, a finer k-mesh than the energies' moved an energy of adsorption by up to 0.01 eV (0.9%), a wider cell (where the site was the same) by 0.05 eV (3.9%), and more held layers by 0.03 eV (2.3%), where the percentages are of those energies' mean size. Large adsorbates in the wide cell also shift the top atoms sideways, by up to 0.5 Å, which those tests don't cover. ", "method": "Plane-wave PAW DFT in our DFT code. rev-vdW-DF2 made the structures and vibrations, from starts that learned potentials proposed, and r²SCAN+rVV10, optB88-vdW and RPBE are single points on those structures. optB88-vdW is close kin to rev-vdW-DF2, so their agreement shows little, and RPBE has no dispersion, so it binds large fragments too weakly. A star marks what is adsorbed. Each fragment is alone in its cell on a clean face, where a film that grows is crowded and rough. Energies are electronic, with no zero-point energy unless they say so. The slab is Ni60Si60, with its lowest 48 atoms held, in a cell of 1.73 nm² by 27.5 Å, with a dipole correction. Its k-mesh is 2×2 shifted for structures and 3×3 shifted for energies, which are extrapolated from a Gaussian smearing of 0.2 eV. Each energy had a search for lower electronic states. rev-vdW-DF2's also tested for a magnet, and the other methods have spin only where it found one. Wavenumbers are with the slab held still, so by the reduced mass the stretch of a bond to one of its atoms is too low, by up to about half where that atom is much the lighter. Reactants and products are each at their lowest found, and apart, from runs that aren't among those timed here. For a metal complex that any cycle doses, a whole silane, H2, O2, O3 and N2O, that is only among the forms in which it lands from the gas. Free molecules and solids were relaxed in rev-vdW-DF2 too, in cells and meshes of their own, and each method has one cutoff for them and the slab. Atoms count as bonded within 1.22 times the sum of their covalent radii plus 0.1 Å, and hollows of different stacking aren't told apart.", "search": "The learned potential PET-MAD began 18 scans and 40 guesses with the bonds half made, and refined the lowest, which it also tried at 24 other places. Another learned potential climbed from 32 copies of the lowest tops. A second search began from a low pose of Ni(iPr-dad)2* that DFT had relaxed. DFT tried 6 of the lowest paths, and a lower one may exist. Moves between sites and conformers are taken to be faster than the step. One calculator jumped between all these structures, which is the likely cause of any warning on its trajectory's energy.", "known_errors": ["Against 15 barriers of small molecules on Ru, Rh, Ir and NiAl, derived from measurements (three are those of functionals that match molecular beams, one of them RPBE), the mean absolute error was 0.41 eV (46% of the mean size) in rev-vdW-DF2, 0.50 (55%) in r²SCAN+rVV10, 0.35 (39%) in optB88-vdW and 0.16 (18%) in RPBE. On average rev-vdW-DF2 put the 7 from the gas 0.56 eV (77%) too low, the 5 splittings on the surface 0.29 eV (31%) too low and the 3 recombinations 0.28 eV (22%) too high. In rev-vdW-DF2, 29 differences between them of over 0.2 eV (0.87 on average) were 58% off, and 86% had the right sign. So rev-vdW-DF2 missed our pass mark (0.2 eV and 25%, with differences under 50% off and 85% right in sign). RPBE met it. Trends between faces are barely tested. No measured case had a halogen, a precursor or a large ligand, or was on Mo or a silicide.", "In all 26 whole reactions that were checked against tabulated enthalpies (of metal halides, carbonyls and RuO₄), all four methods put the way from the gaseous precursor to the film too far uphill, by a mean 1.6 to 1.9 eV a molecule (47% to 57% of the mean size). Their spread doesn't show this error, and how it's shared among the steps is unknown.", "A random 162 steps were searched again on PET-MAD alone, about three times as hard and from another seed. In rev-vdW-DF2 its top was over 0.1 eV lower (about 14% of a typical barrier) in 24, and that much higher in 11. Only 10 of the lower ones were converged saddles that lead to the products, and those were at most 0.5 eV lower.", "As a test of the program alone, VASP made r²SCAN+rVV10 single points on the same structures for 1099 steps of smaller fragments without spin. Its barriers differed from our DFT code's by a mean 0.004 eV (0.6% of their mean size), and by at most 0.03."], "outcome": "The top is a saddle that was converged on DFT's forces, with a negative curvature along its mode. DFT relaxations from its two sides gave the structures before and after it. Those could stop at 0.05 eV/Å, so either may be a shelf and no true minimum.", "top_above_the_reactants_eV": {"rev-vdW-DF2": 1.14, "r²SCAN+rVV10": 1.15, "optB88-vdW": 1.1}, "top_above_the_free_molecule_eV": {"rev-vdW-DF2": -2.2, "r²SCAN+rVV10": -2.74, "optB88-vdW": -2.3, "RPBE": 0.55, "range": "3.29 eV, 169% of their mean size (0.54 eV without RPBE)", "signs": "differ, but only by RPBE's"}, "reaction_energy_eV": {"rev-vdW-DF2": -0.85, "r²SCAN+rVV10": -1.06, "optB88-vdW": -0.79, "signs": "differ, but only by RPBE's"}, "rates": {"about": "By transition-state theory, at kT/h over the highest in free energy of the top and the two sides, with no tunnelling, diffusion or count of equivalent paths. Where two fragments meet, a constant is per site, and is to be multiplied by both coverages. The adsorbate's atoms vibrate harmonically on a rigid slab, with imaginary modes and those under 50 cm⁻¹ raised to that, which understates the entropy of what is loosely bound.", "°C": [200, 300, 400], "forward": {"rev-vdW-DF2_zero_point_change_to_the_top_eV": -0.18, "rev-vdW-DF2_prefactor_over_the_top_at_300_°C_per_s": "9.0e+12", "log10_rate_constant_per_s": {"rev-vdW-DF2": [2.6, 4.5, 5.8], "r²SCAN+rVV10": [2.4, 4.4, 5.7], "optB88-vdW": [3.0, 4.8, 6.1], "RPBE": [-1.3, 1.2, 3.0], "range": [4.3, 3.6, 3.1], "range_without_RPBE": [0.6, 0.4, 0.4]}}, "backward": {"rev-vdW-DF2_zero_point_change_to_the_top_eV": 0.0, "rev-vdW-DF2_prefactor_over_the_top_at_300_°C_per_s": "2.0e+14", "log10_rate_constant_per_s": {"rev-vdW-DF2": [-7.0, -3.2, -0.6], "r²SCAN+rVV10": [-9.4, -5.2, -2.3], "optB88-vdW": [-6.0, -2.4, 0.1], "RPBE": [6.6, 8.0, 9.0], "range": [16.0, 13.2, 11.3], "range_without_RPBE": [3.4, 2.8, 2.4]}}, "from_the_gas": {"about": "Of an ideal gas that is trapped at every collision, and then either leaves or takes this step, on 15 sites a nm².", "collisions_per_site_and_s_at_10_Pa": [4400.0, 4000.0, 3700.0], "log10_chance_per_collision": {"rev-vdW-DF2": [0.0, 0.0, 0.0], "r²SCAN+rVV10": [0.0, 0.0, 0.0], "optB88-vdW": [0.0, 0.0, 0.0], "RPBE": [-12.7, -11.8, -11.1], "range": [12.7, 11.8, 11.1], "range_without_RPBE": [0.0, 0.0, 0.0]}}}, "in_rev-vdW-DF2": {"apart": {"Ni(iPr-dad)2*": "N to 1 Si (×2); C to 1 Si", "Ni(CH3CH(CH3)NCHCHNC(CH3)CH3)(iPr-dad)*": "Ni to 1 Ni and 1 Si; C to 1 Ni and 1 Si; N to 1 Si; C to 1 Si; N to 1 Ni and 1 Si (×2)", "H*": "H to 1 Si"}, "along_the_path": {"before": {"eV_against_the_top_on_the_structures_mesh": -1.1, "parting_C18–H19_Å": 1.11, "bonded": "N to 1 Si (×2); C to 1 Si"}, "top": {"eV_against_the_top_on_the_structures_mesh": 0.0, "parting_C18–H19_Å": 1.89, "bonded": "Ni to 1 Si; N to 1 Si (×2); H to 1 Si; C to 1 Si"}, "after": {"eV_against_the_top_on_the_structures_mesh": -0.19, "parting_C18–H19_Å": 2.55, "bonded": "H to 1 Si; C to 1 Si; N to 1 Si"}}, "at_the_top": {"bonds_to_the_slab_Å": {"Ni1–Si(s)": [2.8], "N17–Si(s)": [2.23], "H19–Si(s)": [1.54], "C41–Si(s)": [2.03], "N43–Si(s)": [1.88]}, "own_bonds_Å": {"C2–C6": 1.53, "C6–C8": 1.53, "C6–N12": 1.46, "N12–C13": 1.28, "Ni1–C15": 1.97, "C13–C15": 1.46, "Ni1–N17": 1.92, "C15–N17": 1.41, "N17–C18": 1.36, "C18–C20": 1.5, "C18–C24": 1.49, "C28–C32": 1.53, "C32–C34": 1.53, "Ni1–N38": 1.91, "C32–N38": 1.49, "N38–C39": 1.3, "C39–C41": 1.45, "Ni1–N43": 2.08, "C41–N43": 1.49, "N43–C44": 1.53, "C44–C46": 1.53, "C44–C50": 1.53}, "bader_charge_e": -1.52, "bader_charges_e": {"Ni1": 0.64, "C2": 0.03, "C6": 0.36, "C8": 0.03, "N12": -1.11, "C13": 0.66, "C15": 0.21, "N17": -1.25, "C18": 0.48, "C20": 0.02, "C24": 0.02, "C28": 0.02, "C32": 0.33, "C34": 0.01, "N38": -1.11, "C39": 0.56, "C41": -0.21, "N43": -1.26, "C44": 0.28, "C46": -0.0, "C50": 0.0}, "work_function_eV": {"clean": 5.02, "with_it": 3.56}, "largest_move_of_a_slab_atom_Å": 0.3, "wavenumbers_cm-1": "181i 37 44 54 58 69 83 92 95 101 109 114 130 134 142 149 164 174 178 182 220 224 227 233 240 245 251 258 264 269 288 290 295 305 320 328 349 362 401 409 414 431 448 474 490 501 517 537 544 593 630 637 713 722 731 765 781 805 839 856 864 882 887 894 900 904 907 909 919 921 930 947 955 961 971 1004 1008 1039 1053 1095 1099 1102 1103 1124 1131 1144 1148 1150 1169 1240 1262 1287 1292 1296 1300 1304 1324 1330 1332 1335 1339 1342 1343 1344 1353 1357 1363 1363 1365 1393 1410 1418 1419 1420 1427 1430 1431 1435 1436 1438 1442 1445 1447 1456 1459 1548 1608 1761 2829 2865 2866 2899 2919 2927 2928 2931 2937 2941 2946 2947 2959 2963 2975 2984 2987 2993 2995 2995 3002 3005 3009 3009 3011 3014 3015 3017 3021 3030 3067", "structure_Å": "Ni1 0.00 0.00 2.15; C2 -2.66 -1.86 7.06; H3 -3.60 -1.87 6.50; H4 -2.88 -1.67 8.12; H5 -2.20 -2.86 6.98; C6 -1.71 -0.80 6.51; H7 -2.21 0.19 6.60; C8 -0.40 -0.77 7.31; H9 -0.60 -0.56 8.37; H10 0.29 -0.01 6.93; H11 0.10 -1.75 7.24; N12 -1.41 -1.10 5.12; C13 -1.99 -0.40 4.21; H14 -2.68 0.43 4.47; C15 -1.79 -0.55 2.77; H16 -2.56 -0.11 2.13; N17 -1.03 -1.61 2.23; C18 -1.00 -2.87 2.75; H19 -1.43 -3.98 1.28; C20 -2.23 -3.42 3.41; H21 -2.22 -3.17 4.48; H22 -3.14 -3.00 2.96; H23 -2.25 -4.52 3.30; C24 0.29 -3.58 2.90; H25 0.16 -4.67 2.94; H26 0.77 -3.24 3.84; H27 0.98 -3.35 2.06; C28 -0.35 2.43 5.02; H29 -0.41 1.37 5.27; H30 0.63 2.81 5.34; H31 -1.13 2.97 5.58; C32 -0.54 2.66 3.52; H33 -1.55 2.35 3.21; C34 -0.37 4.14 3.18; H35 -0.35 4.30 2.09; H36 -1.22 4.71 3.59; H37 0.55 4.57 3.60; N38 0.38 1.77 2.76; C39 1.63 2.13 2.62; H40 1.99 3.10 2.99; C41 2.51 1.31 1.81; H42 3.57 1.41 2.06; N43 2.04 -0.10 1.76; C44 2.66 -0.93 2.89; H45 2.46 -1.97 2.58; C46 4.17 -0.78 3.02; H47 4.68 -0.81 2.05; H48 4.46 0.15 3.54; H49 4.57 -1.62 3.62; C50 2.01 -0.68 4.25; H51 2.18 0.35 4.59; H52 2.46 -1.35 4.99; H53 0.92 -0.87 4.25; Si(s) -1.22 -1.36 0.03; Si(s) -1.26 -4.86 0.03; Si(s) 2.25 2.25 0.02; Si(s) 2.22 -0.96 0.10"}}, "notes": ["Ni(iPr-dad)2* is taken as it lands from the gas, with no full bond from its Ni to the slab. A form with one may be much lower, and may be the one in which it lands on another face.", "Whatever has over nine atoms other than H is in a wider cell than the rest. Each energy is taken against its own cell's clean slab."], "run_times": ["a search for a fragment's poses with the learned potential PET-MAD (173 atoms): 2,035 s on 16 vCPUs (AMD EPYC).", "a search for a step's saddles with the learned potential PET-MAD, 2 runs (173 atoms): 3,391 to 4,879 s each on 16 vCPUs (AMD EPYC, Intel Xeon).", "rev-vdW-DF2 search for a saddle and its ends in our DFT code, with the learned potential PET-MAD choosing the steps, 3 runs (173 atoms): 4,689 to 9,096 s each on 16 vCPUs (Intel Xeon).", "rev-vdW-DF2 relaxation of a slab in our DFT code (120 atoms): 128 s on 16 vCPUs (Intel Xeon).", "rev-vdW-DF2 single point on a slab in our DFT code, with a search for lower electronic states, 3 runs (120 to 173 atoms): 47 to 2,034 s each on 16 vCPUs (AMD EPYC, Intel Xeon).", "r²SCAN+rVV10 single point on a slab in our DFT code, with a search for lower electronic states, 2 runs (120 to 173 atoms): 350 to 1,125 s each on 16 vCPUs (Intel Xeon).", "optB88-vdW single point on a slab in our DFT code, with a search for lower electronic states, 2 runs (120 to 173 atoms): 124 to 316 s each on 16 vCPUs (AMD EPYC, Intel Xeon).", "RPBE single point on a slab in our DFT code, with a search for lower electronic states, 2 runs (120 to 173 atoms): 61 to 276 s each on 16 vCPUs (AMD EPYC, Intel Xeon).", "searches for saddles and their ends with a learned potential, and not DFT (173 atoms): 42 s on one shared H100.", "rev-vdW-DF2 force constants of an adsorbate by finite differences in our DFT code, 9 runs (173 atoms): 1,232 to 3,422 s each on 16 vCPUs (AMD EPYC, Intel Xeon)."]}